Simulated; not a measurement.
{"material": "Ni₂P on Si(001)", "family": "metallic compounds on silicon and germanium", "design": {"semiconductor": "Si", "face": "(001)", "contact": "Ni2P"}, "name": "Ni₂P on Si(001)", "semiconductor": "Si", "semiconductor_face": "(001)", "contact": "Ni2P", "contact_structure": "relaxed from COD 1537576", "contact_space_group": "P-62m", "spin": "none, so any magnetic order is left out", "terminating_element": null, "segregated_element": null, "method": "Periodic cells of alternating semiconductor and contact, each with two interfaces and its own orientation of the contact, which takes the strain. The learned potential PET-MAD chose each cell's endings and arrangement. Our DFT code then relaxed all but the semiconductor's middle in r²SCAN (PAW, 480 eV). A barrier joins r²SCAN's Fermi level to the bulk's HSE06 band edges through the electrostatic potential in that middle, with spin–orbit coupling in the valence edge. It and the interface energy are means of the cell's two interfaces. The interface energy is against the bulk semiconductor and the strained contact, whose strain energy is the learned potential's, at the chemical potentials given, which are in the middle of any range that is left free, and against the pure element for any added atoms. That with no reservoir has each cell at the potentials that favour it least, of those that the two crystals allow. A relaxation has settled once its forces are under 0.12 eV/Å and the next step promises under 0.03 eV, or once they are under 0.35 eV/Å and two steps have gained under 0.03 eV.", "check_against_measurements": {"summary": "This method failed its comparison with measurements on such contacts. Against published barriers of 12 compound contacts on Si and Ge, half of them sputtered nitrides and most with one reading, it was 0.30 eV off (root mean square). The difference between two contacts was 0.36 eV off, which is worse than the 0.26 eV of predicting none, and had the right sign in only 7 of 18 pairs that differ by 0.2 eV or more. Three of the nitrides, including the worst miss, had an amorphous layer at the interface, which the calculation lacks, but it fails without them too. SiGe and interface energies are unchecked. So these values are this method's, and aren't known to be a real contact's.", "properties": {}}, "notes": ["every interface is clean and at 0 K; the search lets the outer 3 to 4 Å of each crystal mix, which for a reactive metal can take up most or all of the contact, as that may be only 11 Å thick", "the search is short and can miss the lowest arrangement, and the barriers have no image lowering or band bending", "the k-mesh is shifted to leave out the zone's centre, so states at a band's very edge aren't sampled; a negative barrier means that the Fermi level lies in the band, and its size is rough", "VASP supplied the band edges' small steps from the k-mesh to the true extrema, and the spin–orbit shift"], "electron_barrier_eV": 0.58, "hole_barrier_eV": 0.54, "hse06_band_gap_eV": 1.12, "interface_energy_J_per_m2": 0.73, "interface_energy_with_no_reservoir_J_per_m2": 0.86, "values_are": "means over the cells", "cells_without_a_result": 0, "barrier_standard_error_eV": 0.08, "barrier_standard_error_is": "from the 0.14 eV by which such a contact's cells usually scatter", "chemical_potentials_against_the_elements_eV": {"Si": 0.0, "Ni": -0.37, "P": -0.74}, "cells": [{"contact_face": "(10-10)", "contact_strains_percent": [5.5, -4.0], "area_angstrom2": 118.4, "formula": "Ni105P48Si128", "electron_barrier_eV": 0.57, "hole_barrier_eV": 0.55, "interface_energy_J_per_m2": 0.82, "depth_of_the_deepest_atom_whose_bonding_differs_from_the_bulks_angstrom": 4.0, "k_mesh": [4, 2, 1], "largest_force_eV_per_angstrom": 0.041, "relaxation_settled": true, "thickest_mixed_layer_angstrom": 1.0, "contact_atoms": 153, "contact_atoms_over_3.6_angstrom_from_the_semiconductors": 102, "structure_from_the_learned_potential": {"lattice_angstrom": [[3.846, 7.693, 0.0], [-11.539, 7.693, 0.0], [-4.305, 3.167, 35.858]], "species": ["Ni", "Ni", "Ni", "Ni", "Ni", "Ni", "P", "P", "P", "P", "P", "P", "Ni", "Ni", "Ni", "Ni", "Ni", "Ni", "Ni", "Ni", "Ni", "Ni", "P", "Ni", "Ni", "Ni", "Ni", "P", "P", "Ni", "P", "P", "Ni", "P", "Ni", "Ni", "Ni", "Ni", "Ni", "Ni", "Ni", "Si", "Si", "Si", "Ni", "Si", "Si", "Si", "Si", "Si", "Ni", "Si", "Si", "Si", "Si", "Si", "Si", "Si", "Si", "Si", "Si", "Si", "Si", "Si", "Si", "Si", "Si", "Si", "Si", "Si", "Si", "Si", "Si", "Si", "Si", "Si", "Si", "Si", "Si", "Si", "Si", "Si", "Si", "Si", "Si", "Si", "Si", "Si", "Si", "Si", "Si", "Si", "Si", "Si", "Si", "Si", "Si", "Si", "Si", "Si", "Si", "Si", "Si", "Si", "Si", "Si", "Si", "Si", "Si", "Si", "Si", "Si", "Si", "Si", "Si", "Si", "Si", "Si", "Si", "Si", "Si", "Si", "Si", "Si", "Si", "Si", "Si", "Si", "Si", "Si", "Si", "Si", "Si", "Si", "Si", "Si", "Si", "Si", "Si", "Si", "Si", "Si", "Si", "Si", "Si", "Si", "Si", "Si", "Si", "Si", "Si", "Si", "Si", "Si", "Si", "Si", "Si", "Si", "Si", "Si", "Si", "Si", "Si", "Si", "Si", "Ni", "Si", "Si", "Si", "Si", "Si", "Si", "Ni", "Ni", "Ni", "Ni", "Ni", "P", "P", "P", "P", "Ni", "P", "P", "Ni", "Ni", "Ni", "Ni", "Ni", "Ni", "Ni", "Ni", "Ni", "P", "P", "P", "P", "Ni", "Ni", "P", "Ni", "Ni", "Ni", "P", "Ni", "Ni", "Ni", "Ni", "Ni", "Ni", "Ni", "Ni", "Ni", "Ni", "Ni", "P", "P", "P", "P", "P", "P", "Ni", "Ni", "Ni", "Ni", "Ni", "Ni", "Ni", "Ni", "Ni", "Ni", "Ni", "Ni", "P", "P", "P", "P", "P", "P", "Ni", "Ni", "Ni", "Ni", "Ni", "Ni", "Ni", "Ni", "Ni", "Ni", "Ni", "Ni", "P", "P", "P", "P", "P", "P", "Ni", "Ni", "Ni", "Ni", "Ni", "Ni", "Ni", "Ni", "Ni", "Ni", "Ni", "Ni", "P", "P", "P", "P", "P", "P", "Ni", "Ni", "Ni", "Ni", "Ni", "Ni"], "cartesian_positions_angstrom": [[-0.598, 6.845, -14.208], [-6.25, 10.651, -14.114], [-9.544, 9.371, -14.103], [-3.914, 5.59, -14.124], [2.611, 8.142, -14.063], [-3.218, 12.058, -14.001], [-2.944, 7.734, -13.87], [-5.562, 12.816, -13.808], [0.227, 9.013, -13.841], [-8.85, 11.51, -13.789], [-0.33, 2.527, -13.739], [-6.014, 6.335, -13.54], [-6.96, 8.298, -13.546], [-10.345, 7.073, -13.527], [-1.284, 4.449, -13.554], [-4.682, 3.234, -13.55], [1.799, 5.78, -13.519], [-3.829, 9.673, -13.439], [-7.469, 12.71, -12.556], [-8.05, 6.33, -12.537], [-2.222, 2.404, -12.425], [-4.646, 7.581, -12.21], [-3.167, 4.361, -12.334], [-1.616, 8.868, -12.353], [-2.318, 6.375, -12.296], [0.851, 3.71, -12.222], [-7.987, 10.249, -12.192], [-5.714, 9.588, -12.17], [-0.09, 5.76, -12.239], [0.89, 7.762, -12.175], [-8.99, 8.303, -12.128], [3.165, 7.092, -12.111], [0.39, 1.266, -12.067], [-2.627, 11.066, -12.075], [-4.907, 11.634, -12.005], [-6.029, 5.556, -11.307], [-6.256, 14.39, -11.032], [-6.967, 8.208, -11.021], [1.888, 5.745, -11.0], [-4.586, 3.356, -10.979], [-3.839, 9.711, -10.661], [-2.835, 7.756, -10.572], [0.277, 9.103, -10.386], [-8.071, 5.508, -10.343], [-0.675, 6.922, -10.442], [-7.66, 12.545, -10.282], [-3.926, 5.588, -10.346], [0.114, 2.387, -10.142], [0.112, 4.766, -9.946], [-7.694, 10.101, -9.913], [-5.651, 11.411, -9.614], [-5.58, 9.202, -9.225], [-1.913, 9.686, -9.141], [-5.973, 5.705, -8.966], [-5.995, 13.624, -8.85], [-1.832, 1.902, -8.882], [-1.975, 5.754, -8.897], [2.068, 5.672, -8.779], [-9.615, 9.726, -8.681], [-1.876, 7.759, -7.598], [-1.988, 11.508, -7.576], [-5.735, 7.6, -7.547], [2.006, 7.681, -7.517], [-1.977, 3.816, -7.497], [-9.608, 7.757, -7.421], [-5.78, 11.58, -7.442], [1.916, 3.879, -7.314], [-7.668, 11.536, -6.072], [-7.681, 15.385, -6.088], [-3.807, 7.689, -6.166], [-3.844, 11.537, -6.127], [-7.644, 7.694, -6.139], [-0.068, 3.856, -6.092], [0.033, 7.693, -6.175], [-3.911, 3.846, -6.158], [-7.693, 13.462, -4.76], [0.0, 1.923, -4.76], [-3.846, 9.616, -4.76], [-7.693, 5.77, -4.76], [-7.693, 9.616, -4.76], [0.0, 5.77, -4.76], [0.0, 9.616, -4.76], [-3.846, 5.77, -4.76], [-5.77, 9.616, -3.4], [-5.77, 13.462, -3.4], [-1.923, 5.77, -3.4], [-1.923, 9.616, -3.4], [-5.77, 5.77, -3.4], [-9.616, 9.616, -3.4], [1.923, 5.77, -3.4], [-1.923, 1.923, -3.4], [-5.77, 11.539, -2.04], [-9.616, 7.693, -2.04], [-1.923, 7.693, -2.04], [-1.923, 11.539, -2.04], [-5.77, 7.693, -2.04], [-9.616, 11.539, -2.04], [1.923, 7.693, -2.04], [-1.923, 3.846, -2.04], [-3.846, 7.693, -0.68], [-3.846, 11.539, -0.68], [0.0, 3.846, -0.68], [0.0, 7.693, -0.68], [-3.846, 3.846, -0.68], [-7.693, 7.693, -0.68], [-7.693, 11.539, -0.68], [3.846, 7.693, -0.68], [-3.846, 9.616, 0.68], [-7.693, 5.77, 0.68], [0.0, 5.77, 0.68], [0.0, 9.616, 0.68], [-3.846, 5.77, 0.68], [-7.693, 9.616, 0.68], [-7.693, 13.462, 0.68], [0.0, 1.923, 0.68], [-1.923, 5.77, 2.04], [-1.923, 9.616, 2.04], [-9.616, 9.616, 2.04], [1.923, 5.77, 2.04], [-1.923, 1.923, 2.04], [-5.77, 5.77, 2.04], [-5.77, 9.616, 2.04], [-5.77, 13.462, 2.04], [-1.923, 7.693, 3.4], [-1.923, 11.539, 3.4], [-9.616, 11.539, 3.4], [1.923, 7.693, 3.4], [-1.923, 3.846, 3.4], [-5.77, 7.693, 3.4], [-5.77, 11.539, 3.4], [-9.616, 7.693, 3.4], [0.0, 3.846, 4.76], [0.0, 7.693, 4.76], [-7.693, 7.693, 4.76], [-7.693, 11.539, 4.76], [3.846, 7.693, 4.76], [-3.846, 3.846, 4.76], [-3.846, 7.693, 4.76], [-3.846, 11.539, 4.76], [-0.092, 5.773, 6.106], [0.042, 9.624, 6.147], [-7.753, 9.604, 6.135], [-7.672, 13.456, 6.043], [0.001, 1.934, 6.16], [-3.877, 5.766, 6.145], [-3.857, 9.612, 6.159], [-7.588, 5.774, 6.108], [-5.708, 13.474, 7.312], [1.902, 5.684, 7.296], [-1.88, 9.624, 7.496], [-5.844, 9.575, 7.49], [-9.656, 9.593, 7.564], [-2.004, 5.819, 7.545], [-1.898, 1.963, 7.58], [-5.732, 5.809, 7.618], [-5.787, 11.6, 8.66], [2.101, 7.523, 8.677], [-9.616, 7.566, 8.789], [-9.625, 11.595, 8.829], [-1.989, 7.769, 8.937], [-5.683, 3.826, 8.956], [-1.798, 3.971, 9.042], [-5.78, 7.734, 9.047], [0.112, 7.306, 9.93], [-3.925, 11.071, 9.953], [1.371, 9.355, 9.942], [-7.657, 12.158, 9.945], [-7.636, 14.601, 10.071], [-7.813, 7.62, 10.255], [0.16, 4.538, 10.271], [-3.895, 8.572, 10.309], [-3.74, 3.555, 10.318], [-6.53, 5.809, 10.837], [-2.453, 4.936, 11.783], [-1.754, 11.348, 11.728], [-4.899, 10.21, 11.849], [0.512, 6.247, 11.854], [-4.548, 5.662, 11.906], [1.55, 8.249, 11.878], [-7.132, 10.924, 11.856], [-10.319, 9.632, 11.896], [-8.188, 9.04, 11.921], [-3.988, 12.214, 12.02], [-1.621, 6.959, 12.096], [-0.086, 0.218, 12.038], [-5.25, 7.701, 12.14], [-8.069, 12.975, 12.135], [-8.655, 6.518, 12.215], [-3.221, 2.503, 12.247], [-2.672, 8.848, 12.328], [0.109, 3.741, 12.385], [-5.861, 12.134, 13.415], [-6.408, 5.705, 13.582], [-1.2, 10.144, 13.538], [-1.788, 3.651, 13.608], [-6.859, 14.132, 13.536], [1.462, 5.04, 13.566], [-8.987, 10.813, 13.543], [-0.23, 8.119, 13.624], [-7.47, 7.701, 13.622], [2.234, 7.034, 13.674], [-4.062, 4.455, 13.714], [-6.508, 9.661, 13.683], [-4.358, 8.958, 13.735], [-3.334, 10.953, 13.725], [-0.945, 5.677, 13.78], [-9.757, 8.369, 13.696], [-3.36, 6.864, 13.861], [-0.698, 1.71, 14.004], [-8.107, 12.79, 14.852], [-3.137, 2.432, 14.891], [-8.778, 6.362, 14.894], [-2.407, 8.918, 14.964], [-5.632, 7.643, 14.983], [0.249, 3.787, 14.946], [-10.362, 9.587, 15.356], [-4.732, 5.708, 15.343], [1.696, 8.259, 15.362], [-7.201, 10.898, 15.306], [-3.998, 12.18, 15.351], [-1.52, 6.976, 15.371], [-2.196, 4.646, 15.73], [-8.052, 8.702, 15.63], [-1.616, 11.192, 15.686], [1.017, 6.033, 15.698], [-7.349, 15.063, 15.632], [-4.872, 10.003, 15.689], [-0.998, 2.267, 16.68], [-6.786, 6.136, 16.684], [-0.333, 8.602, 16.644], [-9.301, 11.25, 16.66], [-6.118, 12.527, 16.625], [-3.538, 7.35, 16.647], [-0.137, 4.45, 16.98], [-5.976, 8.334, 17.008], [-3.411, 3.139, 16.95], [-8.46, 13.448, 16.922], [-9.149, 7.04, 16.94], [-2.756, 9.592, 16.998], [-1.138, 6.319, 17.399], [-6.956, 10.223, 17.371], [-4.353, 5.043, 17.381], [2.104, 7.621, 17.4], [-10.122, 8.912, 17.412], [-3.693, 11.5, 17.39], [0.467, 3.24, 18.664], [-5.294, 7.073, 18.628], [-2.793, 1.933, 18.624], [-7.91, 12.243, 18.624], [-8.569, 5.816, 18.617], [-2.117, 8.351, 18.641], [-3.073, 6.355, 18.672], [-8.862, 10.237, 18.708], [-6.286, 5.116, 18.695], [0.121, 7.646, 18.694], [-0.523, 1.283, 18.709], [-5.655, 11.526, 18.649], [-2.068, 4.334, 18.728], [-7.828, 8.206, 18.719], [-1.424, 10.765, 18.761], [1.14, 5.64, 18.763], [-7.191, 14.645, 18.824], [-4.624, 9.491, 18.663], [-1.186, 6.368, 20.021], [-6.94, 10.229, 19.962], [-4.383, 5.103, 20.025], [2.034, 7.681, 20.004], [-10.201, 9.007, 20.108], [-3.745, 11.531, 19.979], [-0.159, 4.487, 20.341], [-5.936, 8.33, 20.279], [-3.408, 3.197, 20.305], [-8.508, 13.482, 20.356], [-9.192, 7.096, 20.29], [-2.766, 9.622, 20.311], [-3.635, 7.472, 20.588], [-9.313, 11.351, 20.637], [-6.937, 6.251, 20.577], [-0.464, 8.752, 20.617], [-1.153, 2.421, 20.584], [-6.232, 12.606, 20.587]]}, "structure_relaxed_in_r2scan": {"lattice_angstrom": [[3.846, 7.693, 0.0], [-11.539, 7.693, 0.0], [-4.345, 3.186, 35.838]], "species": ["Ni", "Ni", "Ni", "Ni", "Ni", "Ni", "P", "P", "P", "P", "P", "P", "Ni", "Ni", "Ni", "Ni", "Ni", "Ni", "Ni", "Ni", "Ni", "Ni", "P", "Ni", "Ni", "Ni", "Ni", "P", "P", "Ni", "P", "P", "Ni", "P", "Ni", "Ni", "Ni", "Ni", "Ni", "Ni", "Ni", "Si", "Si", "Si", "Ni", "Si", "Si", "Si", "Si", "Si", "Ni", "Si", "Si", "Si", "Si", "Si", "Si", "Si", "Si", "Si", "Si", "Si", "Si", "Si", "Si", "Si", "Si", "Si", "Si", "Si", "Si", "Si", "Si", "Si", "Si", "Si", "Si", "Si", "Si", "Si", "Si", "Si", "Si", "Si", "Si", "Si", "Si", "Si", "Si", "Si", "Si", "Si", "Si", "Si", "Si", "Si", "Si", "Si", "Si", "Si", "Si", "Si", "Si", "Si", "Si", "Si", "Si", "Si", "Si", "Si", "Si", "Si", "Si", "Si", "Si", "Si", "Si", "Si", "Si", "Si", "Si", "Si", "Si", "Si", "Si", "Si", "Si", "Si", "Si", "Si", "Si", "Si", "Si", "Si", "Si", "Si", "Si", "Si", "Si", "Si", "Si", "Si", "Si", "Si", "Si", "Si", "Si", "Si", "Si", "Si", "Si", "Si", "Si", "Si", "Si", "Si", "Si", "Si", "Si", "Si", "Si", "Si", "Si", "Si", "Si", "Ni", "Si", "Si", "Si", "Si", "Si", "Si", "Ni", "Ni", "Ni", "Ni", "Ni", "P", "P", "P", "P", "Ni", "P", "P", "Ni", "Ni", "Ni", "Ni", "Ni", "Ni", "Ni", "Ni", "Ni", "P", "P", "P", "P", "Ni", "Ni", "P", "Ni", "Ni", "Ni", "P", "Ni", "Ni", "Ni", "Ni", "Ni", "Ni", "Ni", "Ni", "Ni", "Ni", "Ni", "P", "P", "P", "P", "P", "P", "Ni", "Ni", "Ni", "Ni", "Ni", "Ni", "Ni", "Ni", "Ni", "Ni", "Ni", "Ni", "P", "P", "P", "P", "P", "P", "Ni", "Ni", "Ni", "Ni", "Ni", "Ni", "Ni", "Ni", "Ni", "Ni", "Ni", "Ni", "P", "P", "P", "P", "P", "P", "Ni", "Ni", "Ni", "Ni", "Ni", "Ni", "Ni", "Ni", "Ni", "Ni", "Ni", "Ni", "P", "P", "P", "P", "P", "P", "Ni", "Ni", "Ni", "Ni", "Ni", "Ni"], "cartesian_positions_angstrom": [[-0.407, 6.689, -14.327], [-6.292, 10.667, -14.116], [-9.544, 9.381, -14.121], [-3.852, 5.544, -14.243], [2.681, 8.116, -14.084], [-3.204, 12.04, -14.034], [-2.999, 7.739, -13.916], [-5.533, 12.806, -13.806], [0.214, 8.973, -13.886], [-8.761, 11.496, -13.798], [-0.35, 2.509, -13.741], [-5.964, 6.303, -13.525], [-6.916, 8.273, -13.528], [-10.316, 7.058, -13.522], [-1.258, 4.426, -13.535], [-4.662, 3.229, -13.531], [1.912, 5.767, -13.507], [-3.843, 9.671, -13.424], [-7.411, 12.688, -12.504], [-8.024, 6.307, -12.538], [-2.292, 2.402, -12.486], [-4.624, 7.545, -12.155], [-3.164, 4.398, -12.362], [-1.604, 8.822, -12.464], [-2.282, 6.382, -12.424], [0.981, 3.675, -12.31], [-7.97, 10.218, -12.209], [-5.706, 9.591, -12.153], [-0.035, 5.722, -12.264], [0.915, 7.745, -12.227], [-8.974, 8.286, -12.155], [3.193, 7.069, -12.067], [0.396, 1.258, -12.078], [-2.608, 11.065, -12.053], [-4.856, 11.622, -12.015], [-6.014, 5.534, -11.308], [-6.216, 14.377, -11.025], [-6.984, 8.232, -11.019], [1.846, 5.744, -10.98], [-4.524, 3.356, -11.012], [-3.839, 9.679, -10.653], [-2.777, 7.726, -10.651], [0.239, 9.052, -10.411], [-8.039, 5.526, -10.32], [-0.669, 6.882, -10.506], [-7.684, 12.598, -10.214], [-3.966, 5.6, -10.304], [0.099, 2.385, -10.157], [0.096, 4.755, -9.907], [-7.703, 10.138, -9.926], [-5.694, 11.455, -9.632], [-5.576, 9.262, -9.186], [-1.921, 9.694, -9.148], [-6.008, 5.724, -8.92], [-5.981, 13.64, -8.828], [-1.854, 1.888, -8.904], [-1.984, 5.79, -8.895], [2.071, 5.679, -8.75], [-9.629, 9.706, -8.701], [-1.903, 7.779, -7.566], [-1.987, 11.503, -7.571], [-5.747, 7.632, -7.529], [1.978, 7.69, -7.507], [-1.986, 3.82, -7.514], [-9.614, 7.765, -7.395], [-5.77, 11.537, -7.439], [1.899, 3.853, -7.314], [-7.676, 11.534, -6.081], [-7.7, 15.386, -6.086], [-3.817, 7.695, -6.144], [-3.838, 11.534, -6.126], [-7.65, 7.699, -6.125], [-0.08, 3.85, -6.094], [0.013, 7.698, -6.163], [-3.908, 3.845, -6.154], [-7.693, 13.462, -4.76], [0.0, 1.923, -4.76], [-3.846, 9.616, -4.76], [-7.693, 5.77, -4.76], [-7.693, 9.616, -4.76], [0.0, 5.77, -4.76], [0.0, 9.616, -4.76], [-3.846, 5.77, -4.76], [-5.77, 9.616, -3.4], [-5.77, 13.462, -3.4], [-1.923, 5.77, -3.4], [-1.923, 9.616, -3.4], [-5.77, 5.77, -3.4], [-9.616, 9.616, -3.4], [1.923, 5.77, -3.4], [-1.923, 1.923, -3.4], [-5.77, 11.539, -2.04], [-9.616, 7.693, -2.04], [-1.923, 7.693, -2.04], [-1.923, 11.539, -2.04], [-5.77, 7.693, -2.04], [-9.616, 11.539, -2.04], [1.923, 7.693, -2.04], [-1.923, 3.846, -2.04], [-3.846, 7.693, -0.68], [-3.846, 11.539, -0.68], [0.0, 3.846, -0.68], [0.0, 7.693, -0.68], [-3.846, 3.846, -0.68], [-7.693, 7.693, -0.68], [-7.693, 11.539, -0.68], [3.846, 7.693, -0.68], [-3.846, 9.616, 0.68], [-7.693, 5.77, 0.68], [0.0, 5.77, 0.68], [0.0, 9.616, 0.68], [-3.846, 5.77, 0.68], [-7.693, 9.616, 0.68], [-7.693, 13.462, 0.68], [0.0, 1.923, 0.68], [-1.923, 5.77, 2.04], [-1.923, 9.616, 2.04], [-9.616, 9.616, 2.04], [1.923, 5.77, 2.04], [-1.923, 1.923, 2.04], [-5.77, 5.77, 2.04], [-5.77, 9.616, 2.04], [-5.77, 13.462, 2.04], [-1.923, 7.693, 3.4], [-1.923, 11.539, 3.4], [-9.616, 11.539, 3.4], [1.923, 7.693, 3.4], [-1.923, 3.846, 3.4], [-5.77, 7.693, 3.4], [-5.77, 11.539, 3.4], [-9.616, 7.693, 3.4], [0.0, 3.846, 4.76], [0.0, 7.693, 4.76], [-7.693, 7.693, 4.76], [-7.693, 11.539, 4.76], [3.846, 7.693, 4.76], [-3.846, 3.846, 4.76], [-3.846, 7.693, 4.76], [-3.846, 11.539, 4.76], [-0.097, 5.768, 6.111], [0.041, 9.616, 6.14], [-7.746, 9.611, 6.124], [-7.672, 13.459, 6.045], [0.01, 1.936, 6.149], [-3.885, 5.762, 6.139], [-3.854, 9.613, 6.166], [-7.586, 5.772, 6.107], [-5.703, 13.484, 7.31], [1.9, 5.696, 7.297], [-1.869, 9.597, 7.499], [-5.852, 9.59, 7.489], [-9.645, 9.617, 7.546], [-2.02, 5.782, 7.546], [-1.887, 1.94, 7.554], [-5.731, 5.798, 7.626], [-5.772, 11.62, 8.675], [2.063, 7.541, 8.682], [-9.62, 7.598, 8.765], [-9.615, 11.607, 8.83], [-2.026, 7.736, 8.944], [-5.662, 3.8, 8.948], [-1.786, 3.918, 9.031], [-5.798, 7.741, 9.033], [0.066, 7.11, 9.893], [-3.907, 11.028, 9.947], [1.414, 9.432, 9.921], [-7.65, 12.201, 9.952], [-7.644, 14.627, 10.012], [-7.854, 7.647, 10.264], [0.156, 4.616, 10.219], [-3.923, 8.564, 10.303], [-3.72, 3.611, 10.338], [-6.555, 5.865, 10.911], [-2.449, 4.97, 11.81], [-1.766, 11.34, 11.69], [-4.904, 10.21, 11.853], [0.64, 6.31, 11.922], [-4.536, 5.691, 11.913], [1.636, 8.292, 11.899], [-7.134, 10.922, 11.856], [-10.358, 9.647, 11.919], [-8.218, 9.06, 11.942], [-3.993, 12.212, 12.011], [-1.524, 7.006, 12.056], [-0.029, 0.158, 12.012], [-5.278, 7.714, 12.22], [-8.146, 12.914, 12.197], [-8.678, 6.526, 12.24], [-3.185, 2.524, 12.263], [-2.685, 8.842, 12.333], [0.124, 3.807, 12.356], [-5.858, 12.121, 13.417], [-6.411, 5.695, 13.659], [-1.189, 10.125, 13.506], [-1.78, 3.714, 13.603], [-6.846, 14.112, 13.52], [1.484, 5.051, 13.591], [-8.986, 10.792, 13.621], [-0.164, 8.145, 13.71], [-7.475, 7.703, 13.628], [2.314, 7.043, 13.714], [-4.088, 4.443, 13.703], [-6.511, 9.655, 13.683], [-4.336, 8.963, 13.756], [-3.316, 10.948, 13.713], [-0.903, 5.72, 13.754], [-9.77, 8.366, 13.707], [-3.351, 6.843, 13.9], [-0.737, 1.754, 13.859], [-8.072, 12.792, 14.858], [-3.117, 2.48, 14.892], [-8.773, 6.376, 14.897], [-2.396, 8.935, 14.962], [-5.624, 7.662, 14.984], [0.228, 3.795, 14.922], [-10.426, 9.58, 15.35], [-4.723, 5.718, 15.342], [1.701, 8.285, 15.356], [-7.197, 10.896, 15.308], [-3.987, 12.193, 15.331], [-1.514, 6.989, 15.36], [-2.211, 4.708, 15.707], [-8.092, 8.741, 15.628], [-1.646, 11.234, 15.693], [1.054, 6.024, 15.714], [-7.323, 15.06, 15.654], [-4.914, 10.046, 15.674], [-0.974, 2.252, 16.646], [-6.806, 6.17, 16.687], [-0.339, 8.628, 16.633], [-9.3, 11.239, 16.622], [-6.136, 12.555, 16.637], [-3.512, 7.354, 16.644], [-0.132, 4.447, 16.962], [-5.969, 8.344, 17.007], [-3.402, 3.164, 16.943], [-8.458, 13.445, 16.922], [-9.14, 7.052, 16.944], [-2.752, 9.599, 16.998], [-1.13, 6.32, 17.39], [-6.97, 10.226, 17.373], [-4.369, 5.056, 17.383], [2.088, 7.622, 17.398], [-10.142, 8.919, 17.413], [-3.706, 11.508, 17.374], [0.454, 3.236, 18.661], [-5.279, 7.071, 18.625], [-2.794, 1.931, 18.61], [-7.903, 12.233, 18.626], [-8.577, 5.811, 18.632], [-2.097, 8.34, 18.633], [-3.072, 6.353, 18.666], [-8.878, 10.237, 18.684], [-6.292, 5.121, 18.67], [0.123, 7.641, 18.67], [-0.536, 1.278, 18.697], [-5.648, 11.519, 18.637], [-2.076, 4.326, 18.698], [-7.847, 8.2, 18.716], [-1.416, 10.752, 18.722], [1.124, 5.632, 18.751], [-7.204, 14.637, 18.803], [-4.62, 9.483, 18.632], [-1.192, 6.355, 19.99], [-6.952, 10.233, 19.918], [-4.398, 5.098, 20.0], [2.003, 7.682, 19.985], [-10.229, 9.011, 20.086], [-3.715, 11.514, 19.932], [-0.177, 4.476, 20.343], [-5.956, 8.322, 20.261], [-3.407, 3.2, 20.291], [-8.532, 13.489, 20.34], [-9.224, 7.091, 20.288], [-2.734, 9.606, 20.3], [-3.587, 7.429, 20.608], [-9.341, 11.374, 20.601], [-6.89, 6.203, 20.58], [-0.438, 8.73, 20.605], [-1.162, 2.411, 20.574], [-6.217, 12.577, 20.602]]}}, {"contact_face": "(10-10)", "contact_strains_percent": [-2.7, -6.3], "area_angstrom2": 88.8, "formula": "Ni83P40Si108", "electron_barrier_eV": 0.56, "hole_barrier_eV": 0.56, "interface_energy_J_per_m2": 0.74, "rough_electron_barriers_at_the_semiconductors_upper_and_lower_faces_from_the_field_in_its_middle_eV": [0.67, 0.46], "k_mesh": [4, 4, 1], "largest_force_eV_per_angstrom": 0.096, "relaxation_settled": true, "thickest_mixed_layer_angstrom": 0.2, "contact_atoms": 123, "contact_atoms_over_3.6_angstrom_from_the_semiconductors": 89, "structure_from_the_learned_potential": {"lattice_angstrom": [[3.846, 7.693, 0.0], [-7.693, 7.693, 0.0], [-1.503, 1.062, 39.227]], "species": ["Ni", "Ni", "Ni", "Ni", "Ni", "Ni", "P", "P", "Ni", "P", "P", "P", "Ni", "Ni", "Ni", "Ni", "Ni", "P", "Ni", "Ni", "P", "P", "P", "Ni", "P", "Ni", "Ni", "Ni", "Ni", "Ni", "Si", "Si", "Si", "Si", "Ni", "Ni", "Si", "Si", "Si", "Si", "Si", "Si", "Si", "Si", "Si", "Si", "Si", "Si", "Si", "Si", "Si", "Si", "Si", "Si", "Si", "Si", "Si", "Si", "Si", "Si", "Si", "Si", "Si", "Si", "Si", "Si", "Si", "Si", "Si", "Si", "Si", "Si", "Si", "Si", "Si", "Si", "Si", "Si", "Si", "Si", "Si", "Si", "Si", "Si", "Si", "Si", "Si", "Si", "Si", "Si", "Si", "Si", "Si", "Si", "Si", "Si", "Si", "Si", "Si", "Si", "Si", "Si", "Si", "Si", "Si", "Si", "Si", "Si", "Si", "Si", "Si", "Si", "Si", "Si", "Si", "Si", "Si", "Si", "Si", "Si", "Si", "Si", "Si", "Si", "Si", "Si", "Si", "Si", "Si", "Si", "Si", "Si", "Si", "Si", "Si", "Si", "Si", "Si", "Si", "Si", "Ni", "Ni", "P", "P", "Ni", "P", "Ni", "Ni", "P", "Ni", "Ni", "Ni", "Ni", "P", "Ni", "Ni", "Ni", "Ni", "Ni", "Ni", "Ni", "P", "P", "P", "P", "P", "Ni", "Ni", "Ni", "Ni", "Ni", "Ni", "Ni", "Ni", "Ni", "Ni", "P", "P", "P", "P", "P", "Ni", "Ni", "Ni", "Ni", "Ni", "Ni", "Ni", "Ni", "Ni", "Ni", "P", "P", "P", "P", "P", "Ni", "Ni", "Ni", "Ni", "Ni", "Ni", "Ni", "Ni", "Ni", "Ni", "P", "P", "P", "P", "P", "Ni", "Ni", "Ni", "Ni", "Ni", "Ni", "Ni", "Ni", "Ni", "Ni", "P", "P", "P", "P", "P", "Ni", "Ni", "Ni", "Ni", "Ni"], "cartesian_positions_angstrom": [[0.768, 8.933, -15.284], [1.604, 5.779, -15.264], [-5.362, 10.402, -15.253], [-3.808, 4.196, -15.269], [-4.555, 7.263, -15.213], [3.028, 7.913, -15.178], [-6.409, 8.504, -15.156], [0.497, 3.862, -15.177], [-1.566, 3.276, -15.158], [-0.202, 6.905, -15.105], [-1.778, 13.023, -15.05], [-1.056, 10.006, -15.014], [-3.861, 12.389, -14.883], [-2.247, 6.194, -14.93], [-3.109, 9.398, -14.831], [-6.658, 6.79, -13.747], [-1.18, 8.227, -13.599], [-1.535, 1.683, -13.559], [-1.996, 11.344, -13.449], [1.197, 7.473, -13.369], [-3.232, 7.617, -13.359], [-2.254, 4.569, -13.387], [2.852, 6.116, -13.36], [1.645, 4.219, -13.322], [-4.173, 10.752, -13.276], [-5.151, 8.778, -13.294], [-4.206, 5.596, -13.228], [0.398, 10.417, -13.178], [-0.535, 5.72, -12.687], [0.36, 1.944, -12.562], [-6.591, 7.685, -11.625], [-0.11, 7.808, -11.59], [-0.729, 11.6, -11.521], [0.363, 3.991, -11.538], [1.912, 9.079, -11.396], [1.821, 5.985, -11.36], [-3.132, 11.458, -11.334], [-4.221, 7.81, -11.302], [-3.754, 13.546, -10.422], [0.161, 1.943, -10.305], [-0.038, 9.73, -10.263], [-0.251, 5.865, -10.256], [-4.004, 5.771, -10.18], [-3.7, 9.649, -9.995], [1.888, 5.824, -9.003], [-1.854, 1.899, -8.983], [-2.057, 5.742, -8.831], [-5.72, 9.666, -8.796], [-2.026, 13.476, -8.763], [-1.807, 9.567, -8.689], [1.931, 7.7, -7.565], [-1.914, 3.798, -7.538], [1.919, 3.932, -7.533], [-5.787, 7.727, -7.448], [-1.919, 11.542, -7.424], [-1.913, 7.628, -7.416], [3.819, 7.7, -6.126], [0.002, 3.857, -6.148], [0.038, 7.676, -6.125], [0.028, 11.534, -6.122], [-3.857, 7.693, -6.101], [-3.869, 11.548, -6.122], [0.0, 1.923, -4.76], [0.0, 5.77, -4.76], [0.0, 9.616, -4.76], [-3.846, 5.77, -4.76], [-3.846, 9.616, -4.76], [-3.846, 13.462, -4.76], [-1.923, 13.462, -3.4], [-5.77, 9.616, -3.4], [1.923, 5.77, -3.4], [1.923, 9.616, -3.4], [-1.923, 5.77, -3.4], [-1.923, 9.616, -3.4], [-5.77, 7.693, -2.04], [-5.77, 11.539, -2.04], [1.923, 7.693, -2.04], [-1.923, 3.846, -2.04], [-1.923, 7.693, -2.04], [-1.923, 11.539, -2.04], [0.0, 11.539, -0.68], [-3.846, 7.693, -0.68], [-3.846, 11.539, -0.68], [3.846, 7.693, -0.68], [0.0, 3.846, -0.68], [0.0, 7.693, -0.68], [-3.846, 5.77, 0.68], [-3.846, 9.616, 0.68], [-3.846, 13.462, 0.68], [0.0, 1.923, 0.68], [0.0, 5.77, 0.68], [0.0, 9.616, 0.68], [1.923, 9.616, 2.04], [-1.923, 5.77, 2.04], [-1.923, 9.616, 2.04], [-1.923, 13.462, 2.04], [-5.77, 9.616, 2.04], [1.923, 5.77, 2.04], [-1.923, 3.846, 3.4], [-1.923, 7.693, 3.4], [-1.923, 11.539, 3.4], [-5.77, 7.693, 3.4], [-5.77, 11.539, 3.4], [1.923, 7.693, 3.4], [3.846, 7.693, 4.76], [0.0, 3.846, 4.76], [0.0, 7.693, 4.76], [0.0, 11.539, 4.76], [-3.846, 7.693, 4.76], [-3.846, 11.539, 4.76], [0.017, 1.922, 6.11], [-0.027, 5.779, 6.116], [-0.026, 9.629, 6.13], [-3.835, 5.763, 6.137], [-3.831, 9.606, 6.137], [-3.844, 13.454, 6.122], [-1.918, 2.019, 7.428], [1.9, 5.762, 7.443], [-5.76, 9.551, 7.486], [-1.92, 13.38, 7.492], [-1.919, 5.842, 7.532], [-1.93, 9.575, 7.554], [1.905, 7.764, 8.686], [1.882, 3.811, 8.801], [-5.698, 7.589, 8.849], [-1.912, 3.916, 8.857], [-1.986, 11.482, 8.921], [-1.896, 7.703, 9.026], [3.813, 7.66, 9.988], [0.005, 11.517, 10.2], [-3.967, 11.444, 10.253], [0.166, 7.763, 10.247], [0.004, 3.926, 10.296], [-3.867, 7.647, 10.396], [-4.445, 13.496, 11.27], [0.549, 1.774, 11.34], [0.829, 5.838, 11.491], [0.479, 9.689, 11.599], [-4.74, 9.61, 11.617], [-4.021, 5.588, 11.724], [-1.308, 3.05, 12.127], [-3.842, 7.712, 12.709], [-3.341, 14.115, 13.173], [-1.769, 8.055, 13.168], [-6.162, 8.364, 13.344], [-1.124, 4.943, 13.374], [-0.057, 6.777, 13.384], [0.734, 3.798, 13.405], [-2.602, 11.105, 13.44], [-0.804, 9.954, 13.444], [2.203, 5.857, 13.423], [-5.369, 5.381, 13.483], [-3.156, 4.359, 13.542], [-0.308, 1.766, 13.558], [1.428, 8.892, 13.676], [-4.651, 10.381, 13.774], [-2.139, 6.434, 14.792], [3.367, 7.67, 14.832], [-3.622, 12.547, 14.83], [-2.795, 9.139, 14.822], [-1.309, 3.236, 14.886], [1.312, 7.144, 15.123], [2.045, 4.196, 15.099], [-4.842, 8.626, 15.149], [0.508, 10.332, 15.194], [-4.072, 5.625, 15.256], [0.948, 2.162, 15.446], [-0.546, 8.329, 15.46], [-1.492, 11.356, 15.51], [0.055, 5.252, 15.516], [-5.958, 6.775, 15.593], [-4.04, 10.616, 16.597], [2.084, 9.075, 16.646], [-2.512, 4.509, 16.697], [-3.371, 7.514, 16.692], [2.89, 6.026, 16.733], [-1.388, 6.471, 16.929], [-2.146, 9.461, 16.93], [-2.918, 12.548, 16.969], [0.169, 0.284, 16.961], [-0.584, 3.337, 16.956], [0.653, 7.023, 17.251], [-0.14, 10.133, 17.283], [-4.746, 5.426, 17.343], [-5.519, 8.616, 17.289], [1.441, 3.964, 17.226], [-2.631, 6.087, 18.738], [-3.4, 9.159, 18.739], [-4.168, 12.218, 18.758], [2.756, 7.628, 18.755], [-1.864, 2.986, 18.727], [0.93, 8.755, 18.692], [-3.674, 4.137, 18.763], [-4.466, 7.229, 18.724], [-5.217, 10.31, 18.708], [1.705, 5.684, 18.711], [-1.165, 8.139, 18.683], [-1.935, 11.203, 18.772], [-6.559, 6.598, 18.72], [0.376, 2.005, 18.711], [-0.392, 5.052, 18.686], [0.639, 7.036, 20.136], [-0.126, 10.073, 20.154], [-4.755, 5.506, 20.16], [-5.525, 8.571, 20.157], [1.415, 3.951, 20.15], [-1.37, 6.429, 20.501], [-2.148, 9.491, 20.546], [-2.915, 12.561, 20.548], [0.168, 0.245, 20.546], [-0.595, 3.341, 20.489], [2.092, 9.068, 20.811], [-2.542, 4.468, 20.794], [-3.322, 7.553, 20.817], [-4.086, 10.602, 20.838], [2.839, 5.987, 20.837], [-0.622, 8.318, 21.962], [-1.413, 11.38, 21.926], [-6.028, 6.751, 21.972], [0.919, 2.133, 21.97], [0.154, 5.239, 21.939], [1.346, 7.188, 22.228], [0.565, 10.275, 22.231], [-4.06, 5.675, 22.244], [-4.839, 8.713, 22.264], [2.092, 4.097, 22.255], [3.339, 7.76, 22.697], [-1.278, 3.194, 22.603], [-2.055, 6.288, 22.62], [-2.853, 9.323, 22.711], [-3.615, 12.375, 22.694]]}, "structure_relaxed_in_r2scan": {"lattice_angstrom": [[3.846, 7.693, 0.0], [-7.693, 7.693, 0.0], [-1.487, 1.043, 39.238]], "species": ["Ni", "Ni", "Ni", "Ni", "Ni", "Ni", "P", "P", "Ni", "P", "P", "P", "Ni", "Ni", "Ni", "Ni", "Ni", "P", "Ni", "Ni", "P", "P", "P", "Ni", "P", "Ni", "Ni", "Ni", "Ni", "Ni", "Si", "Si", "Si", "Si", "Ni", "Ni", "Si", "Si", "Si", "Si", "Si", "Si", "Si", "Si", "Si", "Si", "Si", "Si", "Si", "Si", "Si", "Si", "Si", "Si", "Si", "Si", "Si", "Si", "Si", "Si", "Si", "Si", "Si", "Si", "Si", "Si", "Si", "Si", "Si", "Si", "Si", "Si", "Si", "Si", "Si", "Si", "Si", "Si", "Si", "Si", "Si", "Si", "Si", "Si", "Si", "Si", "Si", "Si", "Si", "Si", "Si", "Si", "Si", "Si", "Si", "Si", "Si", "Si", "Si", "Si", "Si", "Si", "Si", "Si", "Si", "Si", "Si", "Si", "Si", "Si", "Si", "Si", "Si", "Si", "Si", "Si", "Si", "Si", "Si", "Si", "Si", "Si", "Si", "Si", "Si", "Si", "Si", "Si", "Si", "Si", "Si", "Si", "Si", "Si", "Si", "Si", "Si", "Si", "Si", "Si", "Ni", "Ni", "P", "P", "Ni", "P", "Ni", "Ni", "P", "Ni", "Ni", "Ni", "Ni", "P", "Ni", "Ni", "Ni", "Ni", "Ni", "Ni", "Ni", "P", "P", "P", "P", "P", "Ni", "Ni", "Ni", "Ni", "Ni", "Ni", "Ni", "Ni", "Ni", "Ni", "P", "P", "P", "P", "P", "Ni", "Ni", "Ni", "Ni", "Ni", "Ni", "Ni", "Ni", "Ni", "Ni", "P", "P", "P", "P", "P", "Ni", "Ni", "Ni", "Ni", "Ni", "Ni", "Ni", "Ni", "Ni", "Ni", "P", "P", "P", "P", "P", "Ni", "Ni", "Ni", "Ni", "Ni", "Ni", "Ni", "Ni", "Ni", "Ni", "P", "P", "P", "P", "P", "Ni", "Ni", "Ni", "Ni", "Ni"], "cartesian_positions_angstrom": [[0.753, 8.94, -15.284], [1.566, 5.773, -15.255], [-5.382, 10.415, -15.254], [-3.84, 4.228, -15.314], [-4.586, 7.271, -15.21], [3.001, 7.894, -15.216], [-6.428, 8.511, -15.147], [0.459, 3.863, -15.139], [-1.605, 3.292, -15.213], [-0.219, 6.919, -15.075], [-1.791, 13.04, -15.016], [-1.057, 10.025, -15.006], [-3.878, 12.414, -14.868], [-2.294, 6.249, -14.991], [-3.116, 9.398, -14.819], [-6.694, 6.816, -13.744], [-1.18, 8.249, -13.591], [-1.506, 1.702, -13.564], [-1.991, 11.361, -13.457], [1.198, 7.5, -13.364], [-3.231, 7.63, -13.337], [-2.213, 4.603, -13.439], [2.836, 6.128, -13.346], [1.652, 4.207, -13.319], [-4.164, 10.748, -13.27], [-5.162, 8.777, -13.278], [-4.179, 5.593, -13.213], [0.428, 10.471, -13.231], [-0.484, 5.712, -12.703], [0.369, 1.952, -12.522], [-6.582, 7.681, -11.593], [-0.123, 7.798, -11.569], [-0.719, 11.578, -11.511], [0.38, 3.984, -11.513], [1.881, 9.093, -11.383], [1.818, 5.98, -11.368], [-3.119, 11.461, -11.322], [-4.216, 7.786, -11.277], [-3.746, 13.543, -10.396], [0.145, 1.935, -10.291], [-0.045, 9.723, -10.24], [-0.227, 5.856, -10.236], [-3.978, 5.747, -10.172], [-3.703, 9.645, -9.993], [1.891, 5.82, -8.994], [-1.859, 1.905, -8.971], [-2.041, 5.735, -8.813], [-5.729, 9.648, -8.793], [-2.01, 13.451, -8.76], [-1.812, 9.557, -8.682], [1.93, 7.701, -7.569], [-1.914, 3.794, -7.526], [1.912, 3.92, -7.536], [-5.774, 7.707, -7.451], [-1.916, 11.529, -7.419], [-1.913, 7.625, -7.41], [3.824, 7.698, -6.131], [0.002, 3.857, -6.142], [0.041, 7.674, -6.124], [0.026, 11.534, -6.115], [-3.854, 7.69, -6.096], [-3.87, 11.546, -6.123], [0.0, 1.923, -4.76], [0.0, 5.77, -4.76], [0.0, 9.616, -4.76], [-3.846, 5.77, -4.76], [-3.846, 9.616, -4.76], [-3.846, 13.462, -4.76], [-1.923, 13.462, -3.4], [-5.77, 9.616, -3.4], [1.923, 5.77, -3.4], [1.923, 9.616, -3.4], [-1.923, 5.77, -3.4], [-1.923, 9.616, -3.4], [-5.77, 7.693, -2.04], [-5.77, 11.539, -2.04], [1.923, 7.693, -2.04], [-1.923, 3.846, -2.04], [-1.923, 7.693, -2.04], [-1.923, 11.539, -2.04], [0.0, 11.539, -0.68], [-3.846, 7.693, -0.68], [-3.846, 11.539, -0.68], [3.846, 7.693, -0.68], [0.0, 3.846, -0.68], [0.0, 7.693, -0.68], [-3.846, 5.77, 0.68], [-3.846, 9.616, 0.68], [-3.846, 13.462, 0.68], [0.0, 1.923, 0.68], [0.0, 5.77, 0.68], [0.0, 9.616, 0.68], [1.923, 9.616, 2.04], [-1.923, 5.77, 2.04], [-1.923, 9.616, 2.04], [-1.923, 13.462, 2.04], [-5.77, 9.616, 2.04], [1.923, 5.77, 2.04], [-1.923, 3.846, 3.4], [-1.923, 7.693, 3.4], [-1.923, 11.539, 3.4], [-5.77, 7.693, 3.4], [-5.77, 11.539, 3.4], [1.923, 7.693, 3.4], [3.846, 7.693, 4.76], [0.0, 3.846, 4.76], [0.0, 7.693, 4.76], [0.0, 11.539, 4.76], [-3.846, 7.693, 4.76], [-3.846, 11.539, 4.76], [0.019, 1.926, 6.107], [-0.029, 5.782, 6.111], [-0.026, 9.633, 6.129], [-3.839, 5.767, 6.131], [-3.841, 9.607, 6.134], [-3.848, 13.46, 6.112], [-1.913, 2.043, 7.423], [1.9, 5.782, 7.432], [-5.765, 9.569, 7.495], [-1.927, 13.405, 7.476], [-1.925, 5.854, 7.52], [-1.94, 9.588, 7.538], [1.914, 7.788, 8.666], [1.851, 3.844, 8.79], [-5.705, 7.6, 8.85], [-1.93, 3.944, 8.853], [-2.005, 11.506, 8.885], [-1.889, 7.723, 9.007], [3.808, 7.681, 9.996], [-0.037, 11.547, 10.168], [-3.985, 11.482, 10.226], [0.175, 7.819, 10.213], [-0.012, 3.995, 10.283], [-3.854, 7.666, 10.382], [-4.456, 13.527, 11.287], [0.56, 1.824, 11.3], [0.795, 5.915, 11.49], [0.476, 9.733, 11.582], [-4.755, 9.636, 11.56], [-3.99, 5.586, 11.738], [-1.303, 3.048, 12.113], [-3.865, 7.72, 12.687], [-3.328, 14.104, 13.209], [-1.786, 8.002, 13.21], [-6.154, 8.367, 13.336], [-1.101, 4.929, 13.348], [-0.061, 6.772, 13.437], [0.752, 3.756, 13.43], [-2.583, 11.047, 13.4], [-0.794, 9.9, 13.461], [2.2, 5.837, 13.433], [-5.384, 5.294, 13.465], [-3.13, 4.335, 13.528], [-0.283, 1.776, 13.516], [1.454, 8.881, 13.653], [-4.623, 10.355, 13.734], [-2.081, 6.348, 14.868], [3.383, 7.704, 14.823], [-3.591, 12.472, 14.821], [-2.774, 9.139, 14.846], [-1.279, 3.232, 14.906], [1.342, 7.148, 15.135], [2.065, 4.172, 15.1], [-4.831, 8.607, 15.133], [0.541, 10.301, 15.19], [-4.067, 5.614, 15.212], [0.99, 2.143, 15.47], [-0.528, 8.307, 15.488], [-1.439, 11.344, 15.512], [0.121, 5.243, 15.564], [-5.964, 6.748, 15.581], [-4.071, 10.571, 16.574], [2.067, 9.064, 16.668], [-2.536, 4.481, 16.683], [-3.346, 7.5, 16.71], [2.888, 6.008, 16.697], [-1.37, 6.449, 16.964], [-2.149, 9.447, 16.948], [-2.921, 12.516, 16.962], [0.17, 0.268, 16.954], [-0.574, 3.349, 16.961], [0.674, 7.014, 17.287], [-0.14, 10.116, 17.297], [-4.745, 5.427, 17.326], [-5.505, 8.57, 17.298], [1.465, 3.949, 17.252], [-2.637, 6.069, 18.752], [-3.408, 9.134, 18.756], [-4.175, 12.193, 18.757], [2.754, 7.613, 18.759], [-1.868, 2.992, 18.73], [0.936, 8.755, 18.712], [-3.683, 4.135, 18.758], [-4.469, 7.207, 18.733], [-5.218, 10.283, 18.704], [1.718, 5.671, 18.727], [-1.168, 8.13, 18.689], [-1.943, 11.186, 18.76], [-6.566, 6.573, 18.672], [0.362, 1.992, 18.654], [-0.386, 5.052, 18.672], [0.638, 7.027, 20.127], [-0.127, 10.074, 20.146], [-4.77, 5.491, 20.154], [-5.543, 8.558, 20.133], [1.414, 3.919, 20.134], [-1.382, 6.43, 20.52], [-2.153, 9.476, 20.564], [-2.934, 12.538, 20.56], [0.151, 0.227, 20.561], [-0.606, 3.325, 20.504], [2.076, 9.052, 20.85], [-2.55, 4.46, 20.81], [-3.352, 7.542, 20.851], [-4.109, 10.575, 20.872], [2.823, 5.964, 20.861], [-0.621, 8.31, 21.951], [-1.428, 11.361, 21.9], [-6.034, 6.753, 21.945], [0.913, 2.124, 21.963], [0.144, 5.23, 21.906], [1.336, 7.163, 22.251], [0.573, 10.278, 22.249], [-4.048, 5.678, 22.236], [-4.844, 8.713, 22.284], [2.081, 4.097, 22.267], [3.339, 7.735, 22.72], [-1.261, 3.195, 22.622], [-2.041, 6.291, 22.637], [-2.845, 9.32, 22.728], [-3.618, 12.367, 22.723]]}}, {"contact_face": "(10-10)", "contact_strains_percent": [-2.6, -6.4], "area_angstrom2": 88.8, "formula": "Ni82P40Si102", "electron_barrier_eV": 0.59, "hole_barrier_eV": 0.53, "interface_energy_J_per_m2": 0.64, "depth_of_the_deepest_atom_whose_bonding_differs_from_the_bulks_angstrom": 4.0, "k_mesh": [6, 2, 1], "largest_force_eV_per_angstrom": 0.058, "relaxation_settled": true, "thickest_mixed_layer_angstrom": 0.4, "contact_atoms": 122, "contact_atoms_over_3.6_angstrom_from_the_semiconductors": 88, "structure_from_the_learned_potential": {"lattice_angstrom": [[3.846, 3.846, 0.0], [-11.539, 11.539, 0.0], [-3.93, 1.373, 37.934]], "species": ["P", "P", "P", "P", "P", "Ni", "Ni", "Ni", "Ni", "Ni", "Ni", "Ni", "Ni", "Ni", "Ni", "P", "P", "P", "P", "Ni", "Ni", "Ni", "Ni", "P", "Ni", "Ni", "Ni", "Si", "Si", "Si", "Si", "Si", "Si", "Si", "Si", "Si", "Si", "Si", "Si", "Si", "Si", "Si", "Si", "Si", "Si", "Si", "Si", "Si", "Si", "Si", "Si", "Si", "Si", "Si", "Si", "Si", "Si", "Si", "Si", "Si", "Si", "Si", "Si", "Si", "Si", "Si", "Si", "Si", "Si", "Si", "Si", "Si", "Si", "Si", "Si", "Si", "Si", "Si", "Si", "Si", "Si", "Si", "Si", "Si", "Si", "Si", "Si", "Si", "Si", "Si", "Si", "Si", "Si", "Si", "Si", "Si", "Si", "Si", "Si", "Si", "Si", "Si", "Si", "Si", "Si", "Si", "Si", "Si", "Si", "Si", "Si", "Si", "Si", "Si", "Si", "Si", "Si", "Si", "Si", "Si", "Si", "Si", "Si", "Si", "Ni", "Si", "Si", "Si", "Si", "Si", "Ni", "Ni", "P", "Ni", "Ni", "Ni", "P", "P", "P", "P", "Ni", "Ni", "Ni", "Ni", "Ni", "P", "Ni", "Ni", "P", "P", "Ni", "P", "P", "Ni", "Ni", "Ni", "Ni", "Ni", "Ni", "Ni", "Ni", "Ni", "Ni", "Ni", "P", "P", "P", "P", "P", "Ni", "Ni", "Ni", "Ni", "Ni", "Ni", "Ni", "Ni", "Ni", "Ni", "P", "P", "P", "P", "P", "Ni", "Ni", "Ni", "Ni", "Ni", "P", "P", "P", "P", "P", "Ni", "Ni", "Ni", "Ni", "Ni", "Ni", "Ni", "Ni", "Ni", "Ni", "Ni", "Ni", "Ni", "Ni", "Ni", "P", "P", "P", "P", "P", "Ni", "Ni", "Ni", "Ni", "Ni", "Ni", "Ni", "Ni", "Ni", "Ni"], "cartesian_positions_angstrom": [[-1.235, 4.46, -15.325], [-3.565, 6.695, -15.378], [-8.105, 11.312, -15.159], [-5.805, 9.017, -15.189], [1.054, 2.066, -15.036], [-2.059, 8.204, -15.157], [0.257, 5.944, -15.019], [2.533, 3.618, -14.89], [-6.604, 12.789, -14.888], [-4.35, 10.499, -14.89], [-2.096, 6.04, -13.926], [-4.121, 8.064, -13.79], [-8.914, 12.812, -13.686], [0.276, 3.7, -13.764], [-6.626, 10.617, -13.537], [-7.449, 14.416, -13.503], [-0.577, 7.642, -13.593], [1.844, 5.207, -13.482], [-2.468, 9.64, -13.504], [-2.187, 3.593, -13.485], [-6.621, 8.013, -13.404], [-9.095, 10.361, -13.33], [0.107, 1.296, -12.973], [-5.004, 12.046, -13.29], [-4.279, 5.697, -12.509], [0.02, 5.834, -12.455], [-4.312, 10.087, -12.359], [-7.943, 11.424, -11.612], [-0.701, 3.852, -11.638], [-4.772, 7.853, -11.604], [-10.445, 11.353, -11.508], [-3.144, 3.94, -11.374], [-7.114, 7.836, -11.136], [0.032, 1.897, -10.49], [-7.572, 13.395, -10.285], [-3.9, 5.923, -10.261], [-0.02, 5.794, -10.205], [-3.935, 9.606, -10.12], [-7.69, 9.727, -9.994], [1.943, 1.988, -9.018], [-1.956, 5.86, -8.883], [1.985, 5.678, -8.969], [-1.936, 9.555, -8.858], [-5.796, 13.395, -8.749], [-5.77, 9.697, -8.69], [-1.909, 3.829, -7.599], [-9.646, 11.592, -7.561], [-5.772, 7.668, -7.488], [1.934, 3.829, -7.525], [-1.91, 7.694, -7.433], [-5.766, 11.563, -7.328], [-7.656, 7.692, -6.078], [-7.753, 11.549, -6.112], [-3.801, 3.838, -6.14], [-3.853, 7.688, -6.112], [-11.539, 11.547, -6.144], [-0.006, 3.846, -6.165], [-7.693, 9.616, -4.76], [-7.693, 13.462, -4.76], [-3.846, 5.77, -4.76], [-3.846, 9.616, -4.76], [0.0, 1.923, -4.76], [0.0, 5.77, -4.76], [-5.77, 5.77, -3.4], [-5.77, 9.616, -3.4], [-1.923, 1.923, -3.4], [-1.923, 5.77, -3.4], [-9.616, 9.616, -3.4], [-9.616, 13.462, -3.4], [-5.77, 7.693, -2.04], [-5.77, 11.539, -2.04], [-1.923, 3.846, -2.04], [-1.923, 7.693, -2.04], [-9.616, 11.539, -2.04], [1.923, 3.846, -2.04], [-3.846, 3.846, -0.68], [-3.846, 7.693, -0.68], [-11.539, 11.539, -0.68], [0.0, 3.846, -0.68], [-7.693, 7.693, -0.68], [-7.693, 11.539, -0.68], [-3.846, 5.77, 0.68], [-3.846, 9.616, 0.68], [0.0, 1.923, 0.68], [0.0, 5.77, 0.68], [-7.693, 9.616, 0.68], [-7.693, 13.462, 0.68], [-1.923, 1.923, 2.04], [-1.923, 5.77, 2.04], [-9.616, 9.616, 2.04], [-9.616, 13.462, 2.04], [-5.77, 5.77, 2.04], [-5.77, 9.616, 2.04], [-1.923, 3.846, 3.4], [-1.923, 7.693, 3.4], [-9.616, 11.539, 3.4], [1.923, 3.846, 3.4], [-5.77, 7.693, 3.4], [-5.77, 11.539, 3.4], [-11.539, 11.539, 4.76], [0.0, 3.846, 4.76], [-7.693, 7.693, 4.76], [-7.693, 11.539, 4.76], [-3.846, 3.846, 4.76], [-3.846, 7.693, 4.76], [-0.009, 1.911, 6.023], [-0.041, 5.772, 6.144], [-7.681, 9.622, 6.111], [-7.648, 13.468, 6.128], [-3.858, 5.757, 6.164], [-3.845, 9.628, 6.182], [-9.656, 13.432, 7.342], [-1.884, 1.91, 7.374], [-5.814, 9.739, 7.529], [-9.547, 9.674, 7.52], [-1.97, 5.674, 7.578], [-1.907, 9.587, 7.576], [1.836, 3.806, 8.621], [-5.722, 7.803, 8.846], [-9.572, 11.642, 8.821], [-1.853, 3.681, 8.894], [-5.852, 11.672, 8.984], [-1.861, 7.418, 9.163], [-7.778, 15.084, 9.834], [-2.205, 9.529, 9.858], [0.222, 6.507, 10.126], [-3.835, 11.268, 10.12], [0.115, 3.998, 10.236], [-7.807, 12.355, 10.258], [-3.892, 8.001, 10.287], [-1.29, 7.538, 11.589], [-5.781, 11.838, 11.669], [-0.507, 1.044, 11.698], [-8.005, 14.116, 11.815], [-3.658, 9.772, 11.83], [1.189, 5.208, 11.929], [-5.228, 5.88, 11.941], [-9.662, 10.19, 12.067], [-2.86, 3.536, 12.095], [-7.375, 8.29, 12.174], [0.787, 2.74, 12.172], [-1.249, 4.931, 12.283], [-8.234, 11.725, 12.376], [-3.739, 7.315, 12.38], [-10.569, 11.935, 13.328], [-2.072, 6.535, 13.613], [-5.953, 7.33, 13.604], [-3.638, 5.058, 13.5], [-9.089, 13.422, 13.64], [-6.683, 11.123, 13.747], [2.418, 4.038, 13.769], [0.226, 4.222, 13.805], [-4.444, 8.873, 13.751], [-2.23, 8.698, 13.795], [-4.566, 11.016, 13.825], [-8.242, 9.626, 13.78], [0.058, 6.423, 13.882], [-1.33, 2.708, 13.844], [-6.891, 13.318, 13.907], [-6.068, 9.474, 15.135], [-8.454, 11.821, 15.108], [0.873, 2.511, 15.12], [-1.489, 4.929, 15.147], [-3.737, 7.151, 15.076], [-7.543, 8.041, 15.615], [-9.869, 10.346, 15.662], [-0.631, 1.099, 15.583], [-2.882, 3.417, 15.646], [-5.204, 5.708, 15.582], [-5.984, 11.921, 15.911], [-8.288, 14.243, 15.93], [0.964, 4.976, 15.925], [-1.307, 7.318, 15.9], [-3.622, 9.608, 15.872], [-7.89, 10.027, 16.963], [-10.213, 12.313, 16.986], [-0.922, 3.104, 16.995], [-3.244, 5.373, 16.973], [-5.553, 7.677, 16.925], [-5.592, 9.968, 17.224], [-7.944, 12.278, 17.244], [1.319, 3.033, 17.267], [-0.992, 5.357, 17.285], [-3.284, 7.648, 17.197], [-4.162, 11.44, 17.725], [-6.496, 13.733, 17.776], [2.744, 4.524, 17.759], [0.505, 6.773, 17.772], [-1.813, 9.078, 17.724], [-8.644, 9.287, 19.101], [-10.954, 11.582, 19.15], [-1.693, 2.329, 19.202], [-3.971, 4.614, 19.137], [-6.292, 6.938, 19.042], [-6.471, 9.117, 18.98], [-8.791, 11.456, 19.067], [0.464, 2.206, 19.085], [-1.814, 4.482, 19.099], [-4.114, 6.785, 19.0], [-6.334, 11.605, 19.278], [-8.626, 13.911, 19.352], [0.638, 4.663, 19.408], [-1.634, 6.928, 19.313], [-3.985, 9.256, 19.187], [-4.061, 11.509, 20.457], [-6.386, 13.832, 20.607], [2.878, 4.591, 20.664], [0.589, 6.9, 20.709], [-1.743, 9.187, 20.511], [-5.536, 10.03, 20.747], [-7.86, 12.344, 20.928], [1.398, 3.098, 20.945], [-0.918, 5.424, 20.943], [-3.232, 7.72, 20.82], [-7.782, 10.118, 21.094], [-10.069, 12.424, 21.191], [-0.806, 3.208, 21.214], [-3.144, 5.51, 21.151], [-5.461, 7.791, 21.033], [-5.84, 12.027, 22.392], [-8.09, 14.33, 22.52], [1.1, 5.103, 22.524], [-1.205, 7.44, 22.462], [-3.54, 9.733, 22.323]]}, "structure_relaxed_in_r2scan": {"lattice_angstrom": [[3.846, 3.846, 0.0], [-11.539, 11.539, 0.0], [-3.912, 1.382, 37.921]], "species": ["P", "P", "P", "P", "P", "Ni", "Ni", "Ni", "Ni", "Ni", "Ni", "Ni", "Ni", "Ni", "Ni", "P", "P", "P", "P", "Ni", "Ni", "Ni", "Ni", "P", "Ni", "Ni", "Ni", "Si", "Si", "Si", "Si", "Si", "Si", "Si", "Si", "Si", "Si", "Si", "Si", "Si", "Si", "Si", "Si", "Si", "Si", "Si", "Si", "Si", "Si", "Si", "Si", "Si", "Si", "Si", "Si", "Si", "Si", "Si", "Si", "Si", "Si", "Si", "Si", "Si", "Si", "Si", "Si", "Si", "Si", "Si", "Si", "Si", "Si", "Si", "Si", "Si", "Si", "Si", "Si", "Si", "Si", "Si", "Si", "Si", "Si", "Si", "Si", "Si", "Si", "Si", "Si", "Si", "Si", "Si", "Si", "Si", "Si", "Si", "Si", "Si", "Si", "Si", "Si", "Si", "Si", "Si", "Si", "Si", "Si", "Si", "Si", "Si", "Si", "Si", "Si", "Si", "Si", "Si", "Si", "Si", "Si", "Si", "Si", "Si", "Ni", "Si", "Si", "Si", "Si", "Si", "Ni", "Ni", "P", "Ni", "Ni", "Ni", "P", "P", "P", "P", "Ni", "Ni", "Ni", "Ni", "Ni", "P", "Ni", "Ni", "P", "P", "Ni", "P", "P", "Ni", "Ni", "Ni", "Ni", "Ni", "Ni", "Ni", "Ni", "Ni", "Ni", "Ni", "P", "P", "P", "P", "P", "Ni", "Ni", "Ni", "Ni", "Ni", "Ni", "Ni", "Ni", "Ni", "Ni", "P", "P", "P", "P", "P", "Ni", "Ni", "Ni", "Ni", "Ni", "P", "P", "P", "P", "P", "Ni", "Ni", "Ni", "Ni", "Ni", "Ni", "Ni", "Ni", "Ni", "Ni", "Ni", "Ni", "Ni", "Ni", "Ni", "P", "P", "P", "P", "P", "Ni", "Ni", "Ni", "Ni", "Ni", "Ni", "Ni", "Ni", "Ni", "Ni"], "cartesian_positions_angstrom": [[-1.26, 4.45, -15.318], [-3.58, 6.695, -15.341], [-8.117, 11.301, -15.144], [-5.832, 9.009, -15.203], [1.018, 2.05, -15.023], [-2.062, 8.197, -15.118], [0.219, 5.948, -15.003], [2.518, 3.585, -14.868], [-6.634, 12.801, -14.864], [-4.387, 10.495, -14.897], [-2.095, 6.033, -13.913], [-4.155, 8.1, -13.798], [-8.923, 12.819, -13.706], [0.256, 3.714, -13.784], [-6.636, 10.608, -13.535], [-7.457, 14.436, -13.462], [-0.588, 7.643, -13.546], [1.84, 5.203, -13.473], [-2.448, 9.668, -13.493], [-2.188, 3.577, -13.494], [-6.652, 8.025, -13.428], [-9.096, 10.382, -13.315], [0.114, 1.349, -12.955], [-5.028, 12.053, -13.292], [-4.242, 5.706, -12.485], [0.025, 5.827, -12.442], [-4.299, 10.098, -12.363], [-7.957, 11.417, -11.594], [-0.689, 3.83, -11.621], [-4.742, 7.853, -11.582], [-10.466, 11.381, -11.475], [-3.107, 3.933, -11.358], [-7.061, 7.807, -11.114], [0.056, 1.905, -10.453], [-7.582, 13.395, -10.286], [-3.895, 5.911, -10.25], [-0.014, 5.789, -10.192], [-3.926, 9.593, -10.112], [-7.689, 9.712, -10.01], [1.954, 1.986, -8.992], [-1.951, 5.849, -8.877], [1.996, 5.682, -8.959], [-1.935, 9.553, -8.853], [-5.793, 13.388, -8.757], [-5.77, 9.693, -8.694], [-1.905, 3.826, -7.595], [-9.638, 11.581, -7.563], [-5.771, 7.667, -7.492], [1.938, 3.832, -7.512], [-1.906, 7.689, -7.431], [-5.763, 11.559, -7.33], [-7.654, 7.692, -6.079], [-7.749, 11.547, -6.111], [-3.797, 3.837, -6.139], [-3.853, 7.686, -6.115], [-11.53, 11.547, -6.141], [-0.006, 3.848, -6.162], [-7.693, 9.616, -4.76], [-7.693, 13.462, -4.76], [-3.846, 5.77, -4.76], [-3.846, 9.616, -4.76], [0.0, 1.923, -4.76], [0.0, 5.77, -4.76], [-5.77, 5.77, -3.4], [-5.77, 9.616, -3.4], [-1.923, 1.923, -3.4], [-1.923, 5.77, -3.4], [-9.616, 9.616, -3.4], [-9.616, 13.462, -3.4], [-5.77, 7.693, -2.04], [-5.77, 11.539, -2.04], [-1.923, 3.846, -2.04], [-1.923, 7.693, -2.04], [-9.616, 11.539, -2.04], [1.923, 3.846, -2.04], [-3.846, 3.846, -0.68], [-3.846, 7.693, -0.68], [-11.539, 11.539, -0.68], [0.0, 3.846, -0.68], [-7.693, 7.693, -0.68], [-7.693, 11.539, -0.68], [-3.846, 5.77, 0.68], [-3.846, 9.616, 0.68], [0.0, 1.923, 0.68], [0.0, 5.77, 0.68], [-7.693, 9.616, 0.68], [-7.693, 13.462, 0.68], [-1.923, 1.923, 2.04], [-1.923, 5.77, 2.04], [-9.616, 9.616, 2.04], [-9.616, 13.462, 2.04], [-5.77, 5.77, 2.04], [-5.77, 9.616, 2.04], [-1.923, 3.846, 3.4], [-1.923, 7.693, 3.4], [-9.616, 11.539, 3.4], [1.923, 3.846, 3.4], [-5.77, 7.693, 3.4], [-5.77, 11.539, 3.4], [-11.539, 11.539, 4.76], [0.0, 3.846, 4.76], [-7.693, 7.693, 4.76], [-7.693, 11.539, 4.76], [-3.846, 3.846, 4.76], [-3.846, 7.693, 4.76], [-0.01, 1.909, 6.025], [-0.036, 5.77, 6.145], [-7.686, 9.615, 6.107], [-7.647, 13.466, 6.131], [-3.849, 5.758, 6.152], [-3.841, 9.626, 6.187], [-9.656, 13.431, 7.343], [-1.884, 1.909, 7.382], [-5.821, 9.72, 7.523], [-9.55, 9.651, 7.524], [-1.964, 5.68, 7.563], [-1.888, 9.58, 7.558], [1.822, 3.8, 8.634], [-5.721, 7.798, 8.845], [-9.572, 11.629, 8.81], [-1.864, 3.693, 8.896], [-5.872, 11.642, 8.982], [-1.877, 7.445, 9.124], [-7.778, 15.084, 9.825], [-2.194, 9.566, 9.853], [0.192, 6.518, 10.106], [-3.848, 11.273, 10.114], [0.096, 3.994, 10.237], [-7.824, 12.353, 10.237], [-3.867, 8.004, 10.264], [-1.313, 7.518, 11.605], [-5.784, 11.843, 11.574], [-0.532, 1.055, 11.68], [-7.985, 14.115, 11.812], [-3.636, 9.766, 11.834], [1.141, 5.209, 11.898], [-5.224, 5.867, 11.943], [-9.646, 10.17, 12.059], [-2.882, 3.558, 12.078], [-7.397, 8.311, 12.173], [0.773, 2.731, 12.183], [-1.296, 4.965, 12.33], [-8.265, 11.74, 12.38], [-3.758, 7.311, 12.38], [-10.584, 11.955, 13.358], [-2.083, 6.556, 13.661], [-5.96, 7.334, 13.662], [-3.643, 5.073, 13.563], [-9.086, 13.444, 13.638], [-6.693, 11.133, 13.716], [2.395, 4.056, 13.736], [0.214, 4.234, 13.787], [-4.448, 8.885, 13.75], [-2.236, 8.71, 13.782], [-4.584, 11.028, 13.784], [-8.264, 9.645, 13.837], [0.052, 6.431, 13.864], [-1.343, 2.716, 13.899], [-6.901, 13.33, 13.895], [-6.051, 9.517, 15.152], [-8.443, 11.856, 15.122], [0.891, 2.562, 15.132], [-1.445, 4.946, 15.185], [-3.731, 7.182, 15.106], [-7.514, 8.045, 15.558], [-9.863, 10.368, 15.632], [-0.597, 1.106, 15.542], [-2.873, 3.441, 15.622], [-5.204, 5.723, 15.572], [-5.948, 11.957, 15.886], [-8.271, 14.271, 15.979], [1.017, 5.014, 15.918], [-1.283, 7.336, 15.93], [-3.612, 9.631, 15.88], [-7.888, 10.033, 16.929], [-10.184, 12.344, 16.985], [-0.919, 3.111, 16.985], [-3.224, 5.39, 16.973], [-5.54, 7.692, 16.923], [-5.602, 9.98, 17.25], [-7.919, 12.274, 17.261], [1.317, 3.053, 17.298], [-0.982, 5.358, 17.332], [-3.282, 7.66, 17.229], [-4.146, 11.446, 17.696], [-6.478, 13.75, 17.771], [2.767, 4.532, 17.755], [0.518, 6.791, 17.779], [-1.794, 9.084, 17.738], [-8.634, 9.281, 19.088], [-10.943, 11.589, 19.143], [-1.689, 2.328, 19.193], [-3.963, 4.616, 19.149], [-6.291, 6.943, 19.036], [-6.473, 9.11, 19.008], [-8.782, 11.448, 19.087], [0.459, 2.202, 19.112], [-1.818, 4.479, 19.153], [-4.108, 6.782, 19.035], [-6.319, 11.589, 19.235], [-8.626, 13.916, 19.282], [0.646, 4.66, 19.388], [-1.624, 6.928, 19.318], [-3.994, 9.261, 19.159], [-4.07, 11.498, 20.473], [-6.382, 13.823, 20.566], [2.876, 4.576, 20.653], [0.586, 6.885, 20.712], [-1.75, 9.193, 20.495], [-5.544, 10.03, 20.769], [-7.863, 12.354, 20.922], [1.405, 3.088, 20.954], [-0.908, 5.41, 20.97], [-3.223, 7.717, 20.838], [-7.79, 10.11, 21.12], [-10.083, 12.416, 21.195], [-0.812, 3.182, 21.216], [-3.15, 5.486, 21.201], [-5.467, 7.785, 21.047], [-5.846, 12.018, 22.344], [-8.099, 14.326, 22.481], [1.095, 5.088, 22.502], [-1.229, 7.424, 22.434], [-3.542, 9.743, 22.315]]}}], "notes_on_the_results": {"notes": ["the search could add or remove atoms at the chemical potentials given, as if from a reservoir, and the interface energy includes what that gained; had the two crystals been their only source, with pure elements left over, the same cells would give 0.86 J/m², or less if those elements reacted in turn"]}, "run_times": ["structure search with the learned potential PET-MAD, 3 runs (224 to 281 atoms): 2,273 to 3,318 s each on 16 vCPUs (AMD EPYC).", "r²SCAN relaxation in our DFT code (281 atoms): 247 s on 60 vCPUs (Intel Xeon).", "r²SCAN single point in our DFT code (281 atoms): 2,455 s on 60 vCPUs (Intel Xeon).", "r²SCAN relaxation in our DFT code, 2 runs (224 to 231 atoms): 315 to 485 s each on 16 vCPUs (AMD EPYC).", "r²SCAN single point in our DFT code (231 atoms): 260 s on 60 vCPUs (AMD EPYC).", "r²SCAN single point in our DFT code (224 atoms): 466 s on 16 vCPUs (AMD EPYC)."]}